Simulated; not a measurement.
{"formula": "Ca2Ir4Ge3Sb", "space_group": "P-4m2", "property": "plasma frequency and Fermi velocity", "method": {"name": "r²SCAN", "program": "The DFT code and BoltzTraP2 26.3.1", "known_error": "In our tests on 28 metals, its plasma frequencies missed the measured ones by 13% in the median and were mostly too high, most of all in the magnets Fe and FeSn, at 1.7 and 2.6 times the measured."}, "notes": ["BoltzTraP2 interpolated the bands from 276 irreducible k-points. The sums over the Fermi surface are at 300 K, without spin–orbit coupling. The plasma frequency is Drude's, unscreened. All electrons are taken to have one mean free path λ, which isn't calculated. Correlations that make electrons heavier are left out."], "values": {"plasma_frequency_eV": 3.67, "rms_fermi_velocity_1e5_m_per_s": 4.54, "resistivity_times_mean_free_path_1e-16_ohm_m2": 17.9, "lowest_plasma_frequency_eV": 2.6, "highest_plasma_frequency_eV": 4.1, "resistivity_times_mean_free_path_along_best_axis_1e-16_ohm_m2": 14.8, "resistivity_times_mean_free_path_along_worst_axis_1e-16_ohm_m2": 31.2}, "structure": {"cell": {"a": 4.266, "c": 10.318}, "sites": [["Ca", "2g", 0, 0.5, 0.2394], ["Ir", "1a", 0, 0, 0], ["Ir", "1b", 0.5, 0.5, 0], ["Ir", "2g", 0, 0.5, 0.6367], ["Ge", "1c", 0.5, 0.5, 0.5], ["Ge", "2g", 0, 0.5, 0.8746], ["Sb", "1d", 0, 0, 0.5]], "relaxed_in": "r²SCAN", "starting_structure": "a calculated one from the Alexandria database"}, "ground_state": {"method": "r²SCAN", "program": "dft", "energy_above_hull_meV_per_atom": 71, "magnetic_order": "none"}, "notes_on_the_results": {"notes": ["The plasma frequency is 4.10 eV in the ab plane and 2.60 along c, with a root mean square of 3.67. On their own k-mesh, these sums have 0.47 states per eV and atom at the Fermi level.", "The resistivity times λ is 14.8 × 10⁻¹⁶ Ω m² in the ab plane and 31.2 along c, with a harmonic mean of 17.9."]}, "run_times": {"this_property": ["r²SCAN single point with band energies (10 atoms, 256 k-points, bands at 50 k-points): 37 s on 4 vCPUs (AMD EPYC).", "r²SCAN single point with band energies, 4 runs (10 atoms, 256 k-points): from 19 s (bands at 126 k-points) to 36 s (bands at 320 k-points) on 16 vCPUs (AMD EPYC), summing to 1.8 min.", "BoltzTraP2, band interpolation and Boltzmann transport, 3 runs (10 atoms): from 4 s (7 bands, 50 irreducible k-points) to 4 s (9 bands, 276 irreducible k-points) on 4 vCPUs (AMD EPYC), summing to 12 s.", "Together these used 32 vCPU-minutes."]}}